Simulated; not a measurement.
{"formula": "Ca4Sb2O", "space_group": "I4/mmm", "property": "point defect", "of": {"defect": "F on O's site"}, "method": {"name": "DD-RSH-CAM supercell at one k-point, with the atoms held where r²SCAN+rVV10 left them after a search in PBEsol, and corrected for its size", "program": "VASP 6.6.1, with our DFT code for the band gap and the permittivities, and pydefect 0.10.1 for the correction", "known_error": "Seventeen donors' levels were 0.19 eV from measured ones on average, but the six deeper than 0.1 eV were 0.4 off and the worst 1.7."}, "notes": ["Charges from +1 to −1 were calculated, in a supercell of 49 atoms whose images lie 10.4 Å apart. There, at one mean-value k-point, away from Γ, VASP relaxed ten defect structures with PBEsol, and then, with r²SCAN+rVV10, the best at each charge that the defect held. A relaxation stops, often at its first step in the second functional, once it is predicted to gain under 4 meV more in the first or 8 meV in the second, and that gain is counted. One that runs out of steps may have up to 50 meV left. The size correction (after Kumagai and Oba) uses a static permittivity of 17 to 33 by axis.", "Only the nearest neighbours are listed, so longer bonds may be left out.", "The remaining notes are on the crystal's structure and ground state.", "The gap in r²SCAN+rVV10 is typically 20 to 30% too narrow, by our tests.", "With spin–orbit coupling a gap in r²SCAN+rVV10 is usually too narrow, so it needn't be nearer the real one than the gap without."], "caution": "Some of these results are doubtful; see the notes after them.", "structure": {"cell": {"a": 4.668, "c": 16.212}, "sites": [["Ca", "4c", 0, 0.5, 0], ["Ca", "4e", 0, 0, 0.1651], ["Sb", "4e", 0, 0, 0.3607], ["O", "2a", 0, 0, 0]], "relaxed_in": "r²SCAN+rVV10", "starting_structure": "a measured one from the Crystallography Open Database"}, "values": {"host_band_gap_eV": 1.73, "stable_charges": [1, 0], "transition_levels": [{"charges": "+1/0", "above_valence_band_eV": 1.73, "below_conduction_band_eV": 0.0, "kind": "shallow donor"}]}, "ground_state": {"method": "r²SCAN+rVV10", "program": "our DFT code", "energy_above_hull_meV_per_atom": 0, "magnetic_order": "none"}, "notes_on_the_results": {"notes": ["VASP then ran DD-RSH-CAM on two of the defect's structures and on the perfect cell, with the atoms held. Those are the states that were stable in r²SCAN or might become so, and the hybrid hasn't tested any other charge. The valence-band top is the perfect cell's highest level, moved by r²SCAN's step from its k-point to the true top, and the gap of 1.7 eV is DD-RSH-CAM's by our DFT code. These values leave out spin–orbit coupling, which narrows the ground state's gap by 0.18 eV. DD-RSH-CAM's share of exact exchange falls from 100% at short range to 13% at long range, which is the inverse of the crystal's electronic permittivity, and is half way between at 0.4 Å.", "As the Fermi level rises through the gap, the defect's charge goes from +1 to 0. (+1/0) is shallow: no deeper state of its electron was found, and a hydrogen-like model with a calculated band mass of 0.26 free-electron masses binds it by under 0.01 eV. No negative state was found to be stable in the gap.", "Counting from the valence-band top, the study from r²SCAN+rVV10's energies, in HSE06's gap of 1.5 eV, has (+1/0) shallow, under 0.01 eV from the conduction-band bottom by a hydrogen-like model.", "At a charge of +1, it has 6 Ca at 2.41 to 2.87 Å, where O had 6 Ca at 2.33 to 2.68 Å.", "In DD-RSH-CAM some of the charge is in a band at a charge of 0, so that state is left out.", "At a charge of −1 the extra electrons spread widely from each of the search's usual starting structures that settled in PBEsol, whose conduction band lies too low. So four distorted starting structures were relaxed again at a k-point where that band lies 0.37 eV higher. None gave a settled structure with those electrons localised in the gap. A DX centre isn't ruled out.", "These further numbers aren't settled. A state at a charge of 0 isn't counted, since some of the charge is in a band. If it is counted, then by DD-RSH-CAM's own states, at +1 and 0, (+1/0) lies 0.32 eV inside the conduction band. The energy of so spread an electron depends on the cell. At its one k-point, the perfect crystal's lowest empty level lies 0.66 eV above the conduction-band bottom, and the electron gains up to 0.22 eV by exchange with itself.", "A shallow level's depth isn't the hybrid's own, since the model takes its mass and permittivity from the study in r²SCAN. In our tests on nine oxides of Zn, Cd or main-group metals, DD-RSH-CAM's gap was always wider than the measured one, by 0.7 eV on average. So this gap may be too wide, and levels may lie nearer one edge or both than is given."]}, "run_times": {"this_property": ["Our DFT code, r²SCAN DFPT permittivity and Born charges with their ground state (7 atoms, 100 k-points, 600-point k-mesh for the density and further k-points of its own for the field's response): 87 s on 4 vCPUs (Intel Xeon Platinum 8259CL).", "Our DFT code, RPA@r²SCAN dielectric matrix at one q-point with its ground state (7 atoms, 9 k-points, 737 empty bands, 150 eV screening cutoff): 12 s on 16 vCPUs (Intel Xeon).", "Our DFT code, DD-RSH-CAM single point (7 atoms, 147 k-points): 36 s on 16 vCPUs (AMD EPYC).", "Our DFT code, DD-RSH-CAM's screened stand-in single point with band energies (7 atoms, 147 k-points, bands at 2 k-points): 73 s on 16 vCPUs (Intel Xeon).", "Our DFT code, r²SCAN single point, 2 runs (7 atoms): 6 s (75 k-points) and 7 s (243 k-points) on 4 vCPUs (Intel Xeon Platinum 8488C).", "Our DFT code, r²SCAN single point with band energies, 5 runs (7 atoms, 75 k-points): from 4 s (bands at 5 k-points) to 8 s (bands at 55 k-points) on 4 vCPUs, summing to 29 s.", "Our DFT code, HSE06 single point with band energies (7 atoms, 147 k-points, bands at 2 k-points): 58 s on 16 vCPUs (AMD EPYC).", "Our DFT code, r²SCAN single point with band energies (7 atoms, 147 k-points, bands at 4 k-points): 7 s on 4 vCPUs (AMD EPYC).", "Our DFT code, r²SCAN DFPT Γ-point phonons, permittivity and Born charges with their ground state (7 atoms, 100 k-points, 600-point k-mesh for the density and further k-points of its own for the field's response): 37 s on 16 vCPUs (AMD EPYC).", "pydefect, finite-size charge corrections, 10 runs: 2 to 3 s each on 4 vCPUs, summing to 23 s.", "Its runs, timed or not, include those on the perfect crystal, and the semilocal search for the defect's structures."]}}